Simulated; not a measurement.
{"conductor": "Cu (fcc)", "grain_boundary": "asymmetric 52.2° boundary (3 -4 0)/(2 -11 10) (Σ75)", "guest": "F", "series": ["One F atom in each repeat of the asymmetric 52.2° boundary (3 -4 0)/(2 -11 10) (Σ75) of Cu (fcc)"], "method_of_the_energies": "Plane-wave PAW DFT in our DFT code, at 0 K, without vibrations or spin–orbit coupling. The periodic cell has 251 atoms, and two boundaries about 15 Å apart, which an inversion makes alike. r²SCAN relaxed its atoms (to 0.015 eV/Å, on a coarser mesh, and without the program's test for saddles) and its third vector. The energies are single points on a mesh of 20 k-points in the whole zone, in a single layer along the normal, with a Gaussian smearing of 0.15 eV extrapolated to none, and with the search for lower electronic states on. Those in PBEsol and RPBE are on r²SCAN's structures, scaled evenly to each method's own bulk volume. The plane waves fade out smoothly around 570 eV in r²SCAN, 510 eV in PBEsol and 510 eV in RPBE. The segregation energy is the cost of moving the guest to the boundary from the perfect crystal, so a negative one favours the boundary. In the perfect crystal the guest has the lowest of 3 forms that r²SCAN relaxed, in holes that a learned potential proposed or in an atom's place. That cell is fixed, and has 144 sites and 78 k-points. Any of the host's atoms that are gained or lost count at the bulk's energy. The clean boundary has the same cutoffs and k-points.", "method_of_the_resistance": "Landauer transmission at zero bias between two semi-infinite perfect crystals, from plane-wave PAW DFT in our DFT code, in r²SCAN, PBEsol and LAK (the meta-GGA of Lebeda, Aschebrock and Kümmel), all on one structure. The junction's potential comes from a slab of 379 atoms, with about 15 Å or more of each crystal, k-points that span 38 Å or more, a Gaussian smearing of 0.1 eV and no search for lower electronic states. Each crystal's potential comes from a bulk run of its own. The plane waves fade out smoothly around 570 eV in r²SCAN, 510 eV in PBEsol and 570 eV in LAK. The conductance per area, G, is averaged over the electrons' energies at 300 K, with the atoms at rest, and is summed over 62 inequivalent k-points in r²SCAN, on a fixed mesh of 12×10. With G₁ and G₂ the perfect crystals' ballistic conductances, the specific resistance is 1/G − (1/G₁ + 1/G₂)/2, a formula that takes the arriving electrons' directions to be randomised. 1 fΩ m² is 10⁻¹⁵ Ω m². The junction is one boundary of the periodic cell, cut midway to the next on each side, and not relaxed again. The program's second, refined self-consistent run was left out.", "structure_found_by": "The clean boundary is the lowest that r²SCAN relaxed after a search on learned potentials. The learned potential PET-MAD relaxed one F atom in each of 176 of the boundary's holes, which gave 62 unlike sites that lie within 4 Å of its plane and beside a disturbed atom. This series takes that potential's three lowest, and others spread evenly over its ranks. This one was number 21 from the lowest, and r²SCAN relaxed it, with no annealing. The guests repeat with the cell.", "tests": "For three lone O and C atoms at such boundaries in Ru and Cu, finer meshes at the boundary changed the segregation energy by at most 0.025 eV (2.5%). A finer sum over k-points, with 15 Å of each crystal in place of 11, changed the added resistance by at most 3% of itself. Thicker grains weren't tested with a guest. Without one, grains about 1.7 times as thick changed the resistance by 7% in MoSi2, by 4% in Cu and by under 2% in seven other conductors. On 15 ordered grain boundaries in 11 conductors, 25 Å of each crystal in the slab changed the resistance by at most 0.5%. As a second code, SIESTA with TBtrans repeated 21 of our smaller general boundaries and faults in PBEsol, on the same structures and by the same formula. Of those, 9 had guests, and all were drawn at random. Our DFT code's whole resistance differed from SIESTA's by a median 0.9%, and by at most 19%.", "lab_check": "We found no usable measurement of what a known amount of an impurity adds to a boundary's resistance. On elemental metals' clean boundaries this method missed its lab check, as in earlier studies, since real polycrystals resisted up to several times as much. These energies haven't been compared with measurements.", "geometry": {"chosen": "At random, from the boundaries with unlike planes on the two sides that fit a small periodic cell, are turned by over 15° and lie over 10° from a symmetric one, leaving out those near Σ3 to Σ11. It stands for a general boundary, but isn't a draw from a real film's.", "lower grain": {"plane": "(3 -4 0)", "along_x": "[4 3 1]"}, "upper grain": {"plane": "(2 -11 10)", "along_x": "[5 0 -1]"}, "disorientation_deg": 52.2, "that_smallest_equivalent_rotation's_axis_from_the_boundary's_normal_deg": 90, "sigma": 75, "largest_strain_of_either_grain_in_the_plane_percent": 0.0, "r²SCAN_lattice_constants_A": [3.576, 3.576, 3.576]}, "doubts": ["Some of these results are doubtful; see the notes after them."], "guests_per_nm2": 1.04, "segregation_energy_eV": {"r²SCAN": -0.69, "PBEsol": -0.68, "RPBE": -0.55}, "resistance": {"r²SCAN": {"specific_resistance_fOhm_m2": 0.245, "conductance_per_fOhm_m2": 0.9085, "perfect_crystal's_ballistic_conductance_per_fOhm_m2": 1.17, "percent_of_channels_reflected": 22.2, "percent_that_must_reflect_for_want_of_a_channel_at_the_same_wavevector_of_this_cell": 3.0, "change_in_the_resistance_on_every_other_k_point_percent": 0.8}, "PBEsol": {"specific_resistance_fOhm_m2": 0.241, "conductance_per_fOhm_m2": 0.9117, "perfect_crystal's_ballistic_conductance_per_fOhm_m2": 1.17, "percent_of_channels_reflected": 22.0, "percent_that_must_reflect_for_want_of_a_channel_at_the_same_wavevector_of_this_cell": 3.0, "change_in_the_resistance_on_every_other_k_point_percent": 0.7}, "LAK": {"specific_resistance_fOhm_m2": 0.251, "conductance_per_fOhm_m2": 0.9022, "perfect_crystal's_ballistic_conductance_per_fOhm_m2": 1.17, "percent_of_channels_reflected": 22.6, "percent_that_must_reflect_for_want_of_a_channel_at_the_same_wavevector_of_this_cell": 3.0, "change_in_the_resistance_on_every_other_k_point_percent": 0.4}}, "its_range_across_methods_as_percent_of_their_mean": 3.9, "resistivity_that_one_such_boundary_across_a_line_every_10_nm_would_add_uOhm_cm": {"r²SCAN": 2.45, "PBEsol": 2.41, "LAK": 2.51}, "the_clean_boundary": {"r²SCAN_energy_J_m2": 0.93, "specific_resistance_fOhm_m2": {"r²SCAN": 0.196, "PBEsol": 0.195, "LAK": 0.202}}, "added_resistance": {"fOhm_m2": {"r²SCAN": 0.049, "PBEsol": 0.046, "LAK": 0.049}, "as_percent_of_the_clean": {"r²SCAN": 24.9, "PBEsol": 23.7, "LAK": 24.4}, "agreement": "Every method has the resistance rise.", "fOhm_m2_on_every_other_k_point": {"r²SCAN": 0.048, "PBEsol": 0.045, "LAK": 0.048}}, "the_boundary": {"about": "In r²SCAN, against the perfect crystal with as many atoms. An atom is disturbed if its dozen or so nearest neighbours lie, as a root mean square, over 0.25 Å from their places on either side. Those counts, the distances and the holes are of the host's atoms alone. A guest's neighbours reach to 1.25 times its shortest bond to another element, allowing for the atoms' sizes.", "guests": [{"height_over_the_boundary's_plane_A": -1.0, "neighbours_A": [["Cu", 2.06], ["Cu", 2.12], ["Cu", 2.15], ["Cu", 2.19], ["Cu", 2.42]], "Voronoi_volume_A3": 11.0, "Bader_charge_e": -0.78}], "the_guest_in_the_bulk": {"sort": "in an atom's place", "neighbours_A": [["Cu", 2.24], ["Cu", 2.27], ["Cu", 2.28], ["Cu", 2.55], ["Cu", 2.57], ["Cu", 2.58], ["Cu", 2.6], ["Cu", 2.61], ["Cu", 2.62]], "Voronoi_volume_A3": 11.7, "Bader_charge_e": -0.76}, "farthest_that_a_host_atom_moved_A": 1.48, "with_the_guests": {"repeat's_area_A2": 95.9, "excess_volume_A3_per_A2": 0.31, "disturbed_atoms_per_nm2": 46.9, "thickness_of_their_layer_A": 7.0, "change_in_pairs_within_3.05_A_per_nm2": {"Cu–Cu": -13.6}, "shortest_distances_A": {"Cu–Cu": {"here": 2.3, "in_the_bulk": 2.53}}, "roomiest_hole's_distance_to_its_atoms_A": {"here": 2.14, "in_the_bulk": 1.79}}, "clean": {"repeat's_area_A2": 95.9, "excess_volume_A3_per_A2": 0.21, "disturbed_atoms_per_nm2": 38.6, "thickness_of_their_layer_A": 5.9, "change_in_pairs_within_3.05_A_per_nm2": {"Cu–Cu": -10.4}, "shortest_distances_A": {"Cu–Cu": {"here": 2.29, "in_the_bulk": 2.53}}, "roomiest_hole's_distance_to_its_atoms_A": {"here": 2.0, "in_the_bulk": 1.79}}}, "structure": {"repeat_in_the_plane_A": [[9.1162, 0.0, 0.0], [2.1037, 10.5187, 0.0]], "lower_crystal": {"fills_the_heights_below_A": -0.179, "vectors_A": [[0.7012, 3.5062, 0.0], [-8.415, 3.5062, 0.0], [-2.4544, 0.4909, 0.3576]], "atoms_A": [["Cu", 0.0, 0.0, 0.0]]}, "atoms_between_A": [["Cu", 9.805, 3.503, -0.038], ["Cu", 0.0, 0.0, 0.0], ["Cu", 1.415, 7.016, 0.038], ["Cu", 6.642, 0.48, 0.33], ["Cu", 8.061, 7.52, 0.337], ["Cu", 7.354, 4.003, 0.355], ["Cu", 5.607, 8.005, 0.715], ["Cu", 4.913, 4.479, 0.726], ["Cu", 4.209, 0.978, 0.751], ["Cu", 2.454, 4.982, 1.05], ["Cu", 1.748, 1.46, 1.085], ["Cu", 3.177, 8.484, 1.12], ["Cu", 8.382, 1.951, 1.346], ["Cu", 9.809, 8.977, 1.408], ["Cu", 9.116, 5.497, 1.433], ["Cu", 6.658, 5.982, 1.774], ["Cu", 7.332, 9.465, 1.788], ["Cu", 5.959, 2.442, 1.807], ["Cu", 4.203, 6.448, 2.138], ["Cu", 3.516, 2.946, 2.171], ["Cu", 4.914, 9.957, 2.216], ["Cu", 1.029, 3.447, 2.401], ["Cu", 2.451, 10.413, 2.488], ["Cu", 1.764, 6.967, 2.539], ["Cu", 7.722, 3.96, 2.844], ["Cu", 8.389, 7.465, 2.846], ["Cu", 6.957, 0.376, 2.861], ["Cu", 5.294, 4.431, 3.238], ["Cu", 5.905, 7.917, 3.241], ["Cu", 4.545, 0.913, 3.307], ["Cu", 2.77, 4.897, 3.515], ["Cu", 2.112, 1.409, 3.574], ["Cu", 3.512, 8.416, 3.683], ["Cu", 8.711, 1.859, 3.724], ["Cu", 10.122, 8.917, 3.89], ["Cu", 9.455, 5.485, 3.957], ["Cu", 6.342, 2.393, 4.288], ["Cu", 6.982, 5.924, 4.289], ["Cu", 7.563, 9.367, 4.337], ["Cu", 4.468, 6.305, 4.62], ["Cu", 3.981, 2.941, 4.677], ["Cu", 1.268, 3.354, 4.792], ["Cu", 5.206, 9.926, 4.824], ["Cu", 2.778, 10.38, 4.972], ["Cu", 2.152, 6.835, 5.077], ["Cu", 8.036, 3.952, 5.339], ["Cu", 8.565, 7.403, 5.358], ["Cu", 7.129, 0.212, 5.423], ["Cu", 6.032, 7.71, 5.776], ["Cu", 4.82, 0.849, 5.906], ["Cu", 2.89, 4.668, 5.964], ["Cu", 5.701, 4.624, 5.976], ["Cu", 8.821, 1.732, 6.031], ["Cu", 2.522, 1.617, 6.051], ["F", 10.337, 8.349, 6.236], ["Cu", 3.883, 8.686, 6.522], ["Cu", 9.644, 5.513, 6.535], ["Cu", 6.524, 2.367, 6.681], ["Cu", 7.547, 9.16, 6.936], ["Cu", 4.153, 6.342, 7.07], ["Cu", 0.994, 3.264, 7.17], ["Cu", 4.275, 3.136, 7.325], ["Cu", 7.485, 6.567, 7.408], ["Cu", 1.149, 0.334, 7.418], ["Cu", 10.257, 9.836, 7.662], ["Cu", 7.85, 4.16, 7.791], ["Cu", 5.6, 10.431, 7.901], ["Cu", 1.963, 7.246, 7.93], ["Cu", 8.235, 1.693, 8.28], ["Cu", 2.387, 4.834, 8.31], ["Cu", 5.561, 7.914, 8.317], ["Cu", 6.116, 0.418, 8.444], ["Cu", 2.52, 2.131, 8.572], ["Cu", 5.707, 5.229, 8.576], ["Cu", 8.815, 8.255, 8.859], ["Cu", 6.117, 2.832, 9.008], ["Cu", 9.285, 5.818, 9.045], ["Cu", 3.378, 8.967, 9.141], ["Cu", 9.628, 3.379, 9.507], ["Cu", 3.727, 6.472, 9.543], ["Cu", 0.822, 0.827, 9.7], ["Cu", 3.998, 3.861, 9.819], ["Cu", 6.854, 9.41, 9.822], ["Cu", 4.369, 1.39, 9.886], ["Cu", 7.125, 6.848, 9.964], ["Cu", 10.154, 9.938, 10.18], ["Cu", 7.504, 4.424, 10.28], ["Cu", 1.567, 7.471, 10.391], ["Cu", 7.839, 1.938, 10.59], ["Cu", 1.934, 4.983, 10.745], ["Cu", 4.796, 10.443, 10.845], ["Cu", 5.085, 7.989, 10.897], ["Cu", 2.268, 2.451, 10.988], ["Cu", 5.386, 5.461, 11.142], ["Cu", 6.079, 0.449, 11.347], ["Cu", 8.558, 8.446, 11.389], ["Cu", 5.727, 2.971, 11.419], ["Cu", 8.928, 5.987, 11.584], ["Cu", 2.942, 9.055, 11.758], ["Cu", 9.268, 3.516, 11.92], ["Cu", 0.5, 1.006, 12.03], ["Cu", 3.318, 6.55, 12.049], ["Cu", 3.647, 4.033, 12.332], ["Cu", 6.491, 9.5, 12.378], ["Cu", 4.014, 1.498, 12.415], ["Cu", 6.811, 7.009, 12.502], ["Cu", 7.144, 4.531, 12.766], ["Cu", 9.947, 10.037, 12.818], ["Cu", 10.338, 7.55, 12.938], ["Cu", 7.485, 2.033, 12.972], ["Cu", 1.56, 5.065, 13.231], ["Cu", 2.28, 0.032, 13.37], ["Cu", 4.709, 8.071, 13.416], ["Cu", 1.913, 2.556, 13.45], ["Cu", 5.054, 5.576, 13.672], ["Cu", 5.385, 3.07, 13.886], ["Cu", 5.756, 0.551, 13.89], ["Cu", 8.237, 8.562, 13.909], ["Cu", 8.569, 6.072, 14.103], ["Cu", 2.602, 9.104, 14.339], ["Cu", 8.912, 3.583, 14.376], ["Cu", 9.26, 1.084, 14.444], ["Cu", 2.962, 6.605, 14.564], ["Cu", 3.298, 4.11, 14.832], ["Cu", 6.133, 9.602, 14.867], ["Cu", 3.663, 1.595, 14.926], ["Cu", 6.474, 7.112, 15.018]], "upper_crystal": {"fills_the_heights_above_A": 15.145, "vectors_A": [[9.1162, 0.0, 0.0], [2.1037, 10.5187, 0.0], [0.3506, -2.5011, 0.1192]], "atoms_A": [["Cu", 6.464, 7.114, 15.085]]}}, "notes_on_the_results": {"doubts": ["The host has changed its form, which the added resistance includes. With the guests taken out again, r²SCAN relaxes it to 0.23 eV a repeat above the clean form, where it has 0.171 fΩ m² against the clean form's 0.196.", "Atoms in the middle between the two boundaries lie up to 0.2 Å from the crystal's sites, so the junction is strained where it meets the perfect crystals, and a longer cell may give other values."]}, "run_times": ["relaxations of the guest in the boundary's holes, on the learned potential PET-MAD (251 atoms): 1,306 s on 32 vCPUs (AMD EPYC).", "r²SCAN relaxation of the boundary with its guest, in our DFT code (251 atoms): 17 s on one H100.", "r²SCAN single points of the grains' perfect crystals, in our DFT code, 2 runs (1 atoms): 9 to 13 s each on one H200.", "r²SCAN relaxation of the clean boundary, in our DFT code (249 atoms): 10 s on one H200.", "relaxations of the guest in the perfect crystal's holes, on the learned potential PET-MAD (145 atoms): 173 s on 32 vCPUs (AMD EPYC).", "r²SCAN relaxation of the guest in the perfect crystal, in our DFT code, 3 runs (144 to 145 atoms): 14 to 16 s each on one H200.", "r²SCAN single point of the perfect supercell, in our DFT code, 2 runs (144 atoms): 8 to 85 s each on one H200.", "r²SCAN single point of the guest in the perfect crystal, in our DFT code (144 atoms): 121 s on one H200.", "PBEsol relaxation of the bulk, in our DFT code (1 atoms): 6 s on 16 vCPUs (AMD EPYC).", "PBEsol single point of the guest in the perfect crystal, in our DFT code (144 atoms): 52 s on one H200.", "PBEsol single point of the perfect supercell, in our DFT code (144 atoms): 35 s on one H200.", "RPBE relaxation of the bulk, in our DFT code (1 atoms): 6 s on 16 vCPUs (AMD EPYC).", "RPBE single point of the guest in the perfect crystal, in our DFT code (144 atoms): 65 s on one H200.", "RPBE single point of the perfect supercell, in our DFT code (144 atoms): 41 s on one H200.", "r²SCAN single point of the bicrystal with its guests, in our DFT code, in which at least one calculation stopped for want of memory: 2,074 s on 32 vCPUs (AMD EPYC).", "r²SCAN single point of the bicrystal with its guests, in our DFT code (251 atoms): 88 s on one H100.", "PBEsol single point of the bicrystal with its guests, in our DFT code (251 atoms): 1,411 s on 32 vCPUs (AMD EPYC 9755).", "PBEsol single points of the grains' perfect crystals, in our DFT code (1 atoms): 14 s on one H200.", "RPBE single point of the bicrystal with its guests, in our DFT code, in which at least one calculation stopped for want of memory: 981 s on 32 vCPUs (Intel Xeon).", "RPBE single point of the bicrystal with its guests, in our DFT code (251 atoms): 68 s on one H100.", "RPBE single points of the grains' perfect crystals, in our DFT code (1 atoms): 12 s on one H200.", "r²SCAN single point of the bicrystal, in our DFT code (249 atoms): 96 s on one H200.", "PBEsol single point of the bicrystal, in our DFT code (249 atoms): 43 s on one H200.", "RPBE single point of the bicrystal, in our DFT code (249 atoms): 45 s on one H200.", "r²SCAN transmission in our DFT code, 2 runs (378 to 379 atoms): 276 to 291 s each on one H100.", "PBEsol transmission in our DFT code (379 atoms): 249 s on one H100.", "LAK transmission in our DFT code (379 atoms): 298 s on one H100.", "r²SCAN transmission in our DFT code (378 atoms): 254 s on one H200.", "PBEsol transmission in our DFT code (378 atoms): 226 s on one H200.", "LAK transmission in our DFT code (378 atoms): 264 s on one H200.", "r²SCAN relaxation of the boundary with its guests taken out again, in our DFT code (249 atoms): 733 s on 16 vCPUs (Intel Xeon 6975P-C)."]}